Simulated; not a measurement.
{"step": "Al(CH3)I* → Al(CH3)* + I*", "face": "D0₂₃-ZrAl₃(110)", "about": "Part of a network of reactions for the thermal atomic layer deposition of ZrAl3 on itself. The slab was cut from the crystal at rev-vdW-DF2's lattice (a = 4.007, c = 17.296 Å), and is 8.6 Å thick, with its lowest 57% of atoms held and Al outermost. In rev-vdW-DF2 it had the lowest surface energy of 26 endings of 5 low-index faces that aren't polar, each in its smallest cell, at chemical potentials midway between those of the film's equilibria with its two neighbouring solids. In rev-vdW-DF2's tests of this slab with Cl, CO and an adatom, a finer k-mesh than the energies' moved an energy of adsorption by up to 0.03 eV (1.9%), a wider cell (where the site was the same) by 0.01 eV (0.7%), and more held layers by 0.05 eV (3.6%), where the percentages are of those energies' mean size. The film is taken to be this form of the crystal, though it may grow in another, or be amorphous.", "method": "Plane-wave PAW DFT in our DFT code. rev-vdW-DF2 made the structures and vibrations, from starts that learned potentials proposed, and r²SCAN+rVV10, optB88-vdW and RPBE are single points on those structures. optB88-vdW is close kin to rev-vdW-DF2, so their agreement shows little, and RPBE has no dispersion, so it binds large fragments too weakly. A star marks what is adsorbed. Each fragment is alone in its cell on a clean face, where a film that grows is crowded and rough. Energies are electronic, with no zero-point energy unless they say so. The slab is Al66Zr18, with its lowest 48 atoms held, in a cell of 1.47 nm² by 25 Å, with a dipole correction. Its k-mesh is 2×2 shifted for structures and 3×3 shifted for energies, which are extrapolated from a Gaussian smearing of 0.2 eV. Each energy had a search for lower electronic states. rev-vdW-DF2's also tested for a magnet, and the other methods have spin only where it found one. Wavenumbers are with the slab held still, so by the reduced mass the stretch of a bond to one of its atoms is too low, by up to about half where that atom is much the lighter. Reactants and products are each at their lowest found, and apart, from runs that aren't among those timed here. Atoms count as bonded within 1.22 times the sum of their covalent radii plus 0.1 Å, and hollows of different stacking aren't told apart.", "search": "The learned potential PET-MAD began 18 scans and 40 guesses with the bonds half made, and refined the lowest, which it also tried at 24 other places. Another learned potential climbed from 32 copies of the lowest tops. DFT tried 2 of the lowest paths, and a lower one may exist. Moves between sites and conformers are taken to be faster than the step. One calculator jumped between all these structures, which is the likely cause of any warning on its trajectory's energy.", "known_errors": ["Against 15 barriers of small molecules on Ru, Rh, Ir and NiAl, derived from measurements (three are those of functionals that match molecular beams, one of them RPBE), the mean absolute error was 0.41 eV (46% of the mean size) in rev-vdW-DF2, 0.50 (55%) in r²SCAN+rVV10, 0.35 (39%) in optB88-vdW and 0.16 (18%) in RPBE. On average rev-vdW-DF2 put the 7 from the gas 0.56 eV (77%) too low, the 5 splittings on the surface 0.29 eV (31%) too low and the 3 recombinations 0.28 eV (22%) too high. In rev-vdW-DF2, 29 differences between them of over 0.2 eV (0.87 on average) were 58% off, and 86% had the right sign. So rev-vdW-DF2 missed our pass mark (0.2 eV and 25%, with differences under 50% off and 85% right in sign). RPBE met it. Trends between faces are barely tested. No measured case had a halogen, a precursor or a large ligand, or was on Mo or a silicide.", "In all 26 whole reactions that were checked against tabulated enthalpies (of metal halides, carbonyls and RuO₄), all four methods put the way from the gaseous precursor to the film too far uphill, by a mean 1.6 to 1.9 eV a molecule (47% to 57% of the mean size). Their spread doesn't show this error, and how it's shared among the steps is unknown.", "A random 162 steps were searched again on PET-MAD alone, about three times as hard and from another seed. In rev-vdW-DF2 its top was over 0.1 eV lower (about 14% of a typical barrier) in 24, and that much higher in 11. Only 10 of the lower ones were converged saddles that lead to the products, and those were at most 0.5 eV lower.", "As a test of the program alone, VASP made r²SCAN+rVV10 single points on the same structures for 1099 steps of smaller fragments without spin. Its barriers differed from our DFT code's by a mean 0.004 eV (0.6% of their mean size), and by at most 0.03."], "outcome": "In DFT a rough band between a minimum of the reactants and one of the products showed no saddle above both, so the top is the highest minimum on it.", "top_above_the_reactants_eV": {"rev-vdW-DF2": -0.05, "r²SCAN+rVV10": -0.07, "optB88-vdW": -0.05, "RPBE": -0.07, "range": "0.02 eV, of values near zero (0.02 eV without RPBE)"}, "reaction_energy_eV": {"rev-vdW-DF2": -0.19, "r²SCAN+rVV10": -0.29, "optB88-vdW": -0.16, "RPBE": -0.28, "range": "0.13 eV, 57% of their mean size (0.13 eV without RPBE)", "signs": "agree"}, "rates": {"about": "By transition-state theory, at kT/h over the highest in free energy of the top and the two sides, with no tunnelling, diffusion or count of equivalent paths. Where two fragments meet, a constant is per site, and is to be multiplied by both coverages. The adsorbate's atoms vibrate harmonically on a rigid slab, with imaginary modes and those under 50 cm⁻¹ raised to that, which understates the entropy of what is loosely bound.", "°C": [200, 300, 400], "forward": "In every method its free energy only falls, so it's at the theory's ceiling of kT/h, about 1e13 per s.", "backward": {"rev-vdW-DF2_zero_point_change_to_the_top_eV": 0.0, "rev-vdW-DF2_prefactor_over_the_top_at_300_°C_per_s": "8.7e+12", "log10_rate_constant_per_s": {"rev-vdW-DF2": [10.6, 11.1, 11.4], "r²SCAN+rVV10": [9.6, 10.2, 10.6], "optB88-vdW": [10.9, 11.3, 11.6], "RPBE": [9.7, 10.3, 10.7], "range": [1.3, 1.1, 1.0], "range_without_RPBE": [1.3, 1.1, 1.0]}}}, "in_rev-vdW-DF2": {"apart": {"Al(CH3)I*": "Al to 4 Al and 1 Zr; I to 1 Al", "Al(CH3)*": "Al to 5 Al", "I*": "I to 2 Al"}, "along_the_path": {"before": {"eV_against_the_top_on_the_structures_mesh": 0.0, "parting_Al1–I6_Å": 2.91, "bonded": "Al to 4 Al and 1 Zr; I to 1 Al"}, "top": {"eV_against_the_top_on_the_structures_mesh": 0.0, "parting_Al1–I6_Å": 2.91, "bonded": "Al to 4 Al and 1 Zr; I to 1 Al"}, "after": {"eV_against_the_top_on_the_structures_mesh": -0.14, "parting_Al1–I6_Å": 4.0, "bonded": "Al to 4 Al and 1 Zr; I to 2 Al"}}, "at_the_top": {"bonds_to_the_slab_Å": {"Al1–Zr(s)": [2.79], "Al1–Al(s)": [2.89, 2.97, 3.02, 3.1], "I6–Al(s)": [2.75]}, "own_bonds_Å": {"Al1–C2": 1.98, "C2–H3": 1.1, "C2–H4": 1.1, "C2–H5": 1.1, "Al1–I6": 2.91}, "bader_charge_e": -0.55, "bader_charges_e": {"Al1": 0.88, "C2": -0.72, "H3": -0.01, "H4": 0.01, "H5": 0.0, "I6": -0.72}, "work_function_eV": {"clean": 4.21, "with_it": 4.33}, "d_band_centre_of_the_bonded_atoms_when_clean_eV": 1.24, "largest_move_of_a_slab_atom_Å": 0.09, "wavenumbers_cm-1": "21 30 66 68 88 121 142 166 204 603 623 646 1163 1387 1394 2922 2998 3016", "structure_Å": "Al1 0.00 0.00 1.30; C2 -1.12 -0.21 2.91; H3 -2.02 -0.79 2.67; H4 -0.57 -0.72 3.71; H5 -1.45 0.77 3.30; I6 2.54 0.35 2.67; Zr(s) 0.18 0.03 -1.48; Al(s) 2.66 -0.47 0.05; Al(s) 0.69 -2.50 0.02; Al(s) -2.47 0.58 -0.35; Al(s) -0.40 2.64 -0.29"}}, "notes": ["Another path has a saddle in rev-vdW-DF2, at +0.32 eV from this top.", "In rev-vdW-DF2, r²SCAN+rVV10, optB88-vdW, RPBE the top lies below the reactants or the products, so the barrier is only the rise to the higher of those."], "run_times": ["a search for a fragment's poses with the learned potential PET-MAD (90 atoms): 509 s on 16 vCPUs (AMD EPYC).", "a search for a step's saddles with the learned potential PET-MAD (90 atoms): 1,071 s on 16 vCPUs (Intel Xeon).", "rev-vdW-DF2 search for a saddle and its ends in our DFT code, with the learned potential PET-MAD choosing the steps (90 atoms): 941 s on 16 vCPUs (AMD EPYC).", "rev-vdW-DF2 relaxation of a slab in our DFT code (84 atoms): 34 s on 16 vCPUs (Intel Xeon).", "rev-vdW-DF2 single point on a slab in our DFT code, with a search for lower electronic states, 3 runs (84 to 90 atoms): 63 to 272 s each on 16 vCPUs (AMD EPYC, Intel Xeon).", "r²SCAN+rVV10 single point on a slab in our DFT code, with a search for lower electronic states, 2 runs (84 to 90 atoms): 99 to 270 s each on 16 vCPUs (AMD EPYC, Intel Xeon).", "optB88-vdW single point on a slab in our DFT code, with a search for lower electronic states, 2 runs (84 to 90 atoms): 56 to 74 s each on 16 vCPUs (AMD EPYC, Intel Xeon).", "RPBE single point on a slab in our DFT code, with a search for lower electronic states, 2 runs (84 to 90 atoms): 31 to 73 s each on 16 vCPUs (AMD EPYC, Intel Xeon).", "searches for saddles and their ends with a learned potential, and not DFT (90 atoms): 17 s on one shared H100.", "rev-vdW-DF2 force constants of an adsorbate by finite differences in our DFT code (90 atoms): 365 s on 16 vCPUs (AMD EPYC)."]}